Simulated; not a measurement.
{"formula": "La2Ru2Si2B", "space_group": "C2/m", "property": "plasma frequency and Fermi velocity", "method": {"name": "r²SCAN", "program": "The DFT code and BoltzTraP2 26.3.1", "known_error": "In our tests on 28 metals, its plasma frequencies missed the measured ones by 13% in the median and were mostly too high, most of all in the magnets Fe and FeSn, at 1.7 and 2.6 times the measured."}, "notes": ["BoltzTraP2 interpolated the bands from 409 irreducible k-points. The sums over the Fermi surface are at 300 K, without spin–orbit coupling. The plasma frequency is Drude's, unscreened. All electrons are taken to have one mean free path λ, which isn't calculated. Correlations that make electrons heavier are left out."], "structure": {"cell": {"a": 11.512, "b": 4.251, "c": 7.336, "beta": 130.01}, "sites": [["La", "4i", 0.4394, 0, 0.1847], ["Ru", "4i", 0.204, 0, 0.3141], ["Si", "4i", 0.1823, 0, 0.6168], ["B", "2a", 0, 0, 0]], "relaxed_in": "r²SCAN", "starting_structure": "a calculated one from the Alexandria database"}, "values": {"plasma_frequency_eV": 2.61, "rms_fermi_velocity_1e5_m_per_s": 3.36, "resistivity_times_mean_free_path_1e-16_ohm_m2": 26.0, "lowest_plasma_frequency_eV": 1.81, "highest_plasma_frequency_eV": 3.2, "resistivity_times_mean_free_path_along_best_axis_1e-16_ohm_m2": 18.0, "resistivity_times_mean_free_path_along_worst_axis_1e-16_ohm_m2": 51.0}, "ground_state": {"method": "r²SCAN", "program": "dft", "energy_above_hull_meV_per_atom": 3, "magnetic_order": "none"}, "notes_on_the_results": {"notes": ["The plasma frequency is 3.20 eV along b, 2.63 normal to the bc plane and 1.81 along c, with a root mean square of 2.61. On their own k-mesh, these sums have 0.45 states per eV and atom at the Fermi level.", "The resistivity times λ is 18.0 × 10⁻¹⁶ Ω m² along b, 25.0 at 3° from the normal to the bc plane and 51.0 at 3° from c, with a harmonic mean of 26.0."]}, "run_times": {"this_property": ["r²SCAN single point with band energies, 3 runs (7 atoms, 360 k-points): from 10 s (bands at 152 k-points) to 12 s (bands at 320 k-points) on 16 vCPUs (AMD EPYC), summing to 33 s.", "BoltzTraP2, band interpolation and Boltzmann transport, 2 runs (7 atoms): 3 s (3 bands, 152 irreducible k-points) and 3 s (4 bands, 409 irreducible k-points) on 4 vCPUs (Intel Xeon).", "Together these used 9.2 vCPU-minutes."]}}